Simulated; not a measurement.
{"material": "TiSi on InP(001)", "family": "semiconductors under one contact", "design": {"semiconductor": "InP", "face": "(001)", "contact": "TiSi"}, "name": "TiSi on InP(001)", "semiconductor": "InP", "semiconductor_face": "(001)", "contact": "TiSi", "contact_structure": "FeB type", "contact_space_group": "Pnma", "spin": "none, so any magnetic order is left out", "terminating_element": null, "segregated_element": null, "method": "Periodic cells of alternating semiconductor and contact, each with two interfaces and its own orientation of the contact, which takes the strain. The learned potential PET-MAD chose each cell's endings and arrangement. Our DFT code then relaxed all but the semiconductor's middle in r²SCAN (PAW, 480 eV). A barrier joins r²SCAN's Fermi level to the bulk's HSE06 band edges through the electrostatic potential in that middle, with spin–orbit coupling in the valence edge. It and the interface energy are means of the cell's two interfaces. The interface energy is against the bulk semiconductor and the strained contact, whose strain energy is the learned potential's, at the chemical potentials given, which are in the middle of any range that is left free, and against the pure element for any added atoms. That with no reservoir has each cell at the potentials that favour it least, of those that the two crystals allow. A relaxation has settled once its forces are under 0.12 eV/Å and the next step promises under 0.03 eV, or once they are under 0.35 eV/Å and two steps have gained under 0.03 eV.", "check_against_measurements": {"summary": "The calculated electron barriers were compared with 84 published values, for cleanly laid metals and a few silicides on 16 semiconductors, and their difference between two semiconductors under one contact was 0.42 eV off (root mean square), or 0.38 eV without two partly finished cases. Diamond, SiC, GaN and ZnO were then set aside, as their barriers had been 0.6 to 1.2 eV off in separate checks of changing the contact, and on the other eleven it was 0.30 eV off, against 0.58 eV for predicting none, with barriers that were 0.16 eV too low on average, and nearly 0.4 eV on ZnS, ZnTe and CdTe. The difference between two contacts on one III–V crystal was worse than predicting none, and so was that between two nitrides or other such compounds on Si or Ge. On Ge, counting a later comparison, six of the seven contacts that were calculated under 0.35 eV measure 0.49 to 0.60. The ordered alloys, InAs, GaSb, AlSb, AlP, BP, BAs, BeTe, CdSe, the polar faces of CdS, compound contacts on any of these but Si and Ge, hole barriers, interface energies and the effect of changing the face are unchecked.", "properties": {"electron barrier": {"bar": "missed, with an error in a change of 0.42 eV, against a bar of 0.40 and 1.50 for predicting no change, once two partly finished cases are counted", "least_change_taken_as_resolved": "0.45 eV"}}, "failed": {"a barrier's change between two contacts on one III–V crystal": "an error in a change of 0.22 eV, against a bar of 0.40 and 0.17 for predicting no change", "a barrier's change between two nitrides or other such compounds on Si or Ge": "an error in a change of 0.36 eV, against a bar of 0.40 and 0.26 for predicting no change"}}, "notes": ["every interface is clean and at 0 K; the search lets the outer 3 to 4 Å of each crystal mix, which for a reactive metal can take up most or all of the contact, as that may be only 11 Å thick", "the search is short and can miss the lowest arrangement, and the barriers have no image lowering or band bending", "the k-mesh is shifted to leave out the zone's centre, so states at a band's very edge aren't sampled; a negative barrier means that the Fermi level lies in the band, and its size is rough", "VASP supplied the band edges' small steps from the k-mesh to the true extrema, and the spin–orbit shift"], "caution": "Some of these results are doubtful; see the notes after them.", "electron_barrier_eV": 0.32, "hole_barrier_eV": 1.01, "hse06_band_gap_eV": 1.34, "interface_energy_J_per_m2": 0.55, "interface_energy_with_no_reservoir_J_per_m2": 1.54, "values_are": "means over the cells", "cells_without_a_result": 0, "barrier_standard_error_eV": 0.16, "barrier_standard_error_is": "from these cells' scatter", "chemical_potentials_against_the_elements_eV": {"In": -0.38, "P": -0.38, "Ti": -0.8, "Si": -0.8}, "cells": [{"contact_face": "(100)", "contact_strains_percent": [0.9, -4.7], "area_angstrom2": 104.6, "formula": "In48P57Si48Ti61", "electron_barrier_eV": 0.16, "hole_barrier_eV": 1.18, "interface_energy_J_per_m2": 0.48, "rough_electron_barriers_at_the_semiconductors_upper_and_lower_faces_from_the_field_in_its_middle_eV": [0.27, 0.05], "k_mesh": [4, 2, 1], "largest_force_eV_per_angstrom": 0.05, "relaxation_settled": true, "thickest_mixed_layer_angstrom": 1.2, "contact_atoms": 109, "contact_atoms_over_3.6_angstrom_from_the_semiconductors": 69, "structure_from_the_learned_potential": {"lattice_angstrom": [[4.174, 4.174, 0.0], [-12.523, 12.523, 0.0], [0.016, -0.162, 40.75]], "species": ["Si", "Si", "Si", "Si", "Si", "Si", "Si", "Si", "Si", "Si", "Si", "Si", "Ti", "Ti", "Ti", "Ti", "Ti", "Ti", "Ti", "Ti", "Ti", "Ti", "Ti", "Ti", "P", "P", "P", "P", "P", "P", "P", "Ti", "In", "In", "In", "In", "In", "In", "P", "P", "P", "P", "P", "P", "In", "In", "In", "In", "In", "In", "P", "P", "P", "P", "P", "P", "In", "In", "In", "In", "In", "In", "P", "P", "P", "P", "P", "P", "In", "In", "In", "In", "In", "In", "P", "P", "P", "P", "P", "P", "In", "In", "In", "In", "In", "In", "P", "P", "P", "P", "P", "P", "In", "In", "In", "In", "In", "In", "P", "P", "P", "P", "P", "P", "In", "In", "In", "In", "In", "In", "P", "P", "P", "P", "P", "P", "In", "In", "In", "In", "In", "In", "P", "P", "P", "P", "P", "P", "P", "P", "Ti", "Ti", "Ti", "Ti", "Ti", "Ti", "Ti", "Ti", "Ti", "Ti", "Ti", "Ti", "Si", "Si", "Si", "Si", "Si", "Si", "Si", "Si", "Si", "Si", "Si", "Si", "Ti", "Ti", "Ti", "Ti", "Ti", "Ti", "Ti", "Ti", "Ti", "Ti", "Ti", "Ti", "Si", "Si", "Si", "Si", "Si", "Si", "Si", "Si", "Si", "Si", "Si", "Si", "Ti", "Ti", "Ti", "Ti", "Ti", "Ti", "Ti", "Ti", "Ti", "Ti", "Ti", "Ti", "Si", "Si", "Si", "Si", "Si", "Si", "Si", "Si", "Si", "Si", "Si", "Si", "Ti", "Ti", "Ti", "Ti", "Ti", "Ti", "Ti", "Ti", "Ti", "Ti", "Ti", "Ti"], "cartesian_positions_angstrom": [[-7.18, 15.01, -15.568], [-7.836, 10.115, -15.516], [1.85, 3.179, -15.544], [-0.871, 8.788, -15.493], [-4.376, 9.442, -15.446], [-1.58, 3.887, -15.485], [-0.11, 2.049, -15.034], [0.601, 6.97, -14.996], [-9.136, 13.918, -15.019], [-5.661, 13.24, -14.896], [-2.836, 7.689, -14.847], [-6.356, 8.378, -14.758], [-9.409, 11.595, -14.174], [3.722, 3.91, -14.074], [-3.107, 5.354, -14.021], [-5.955, 10.915, -13.97], [-2.46, 10.208, -13.943], [0.323, 4.579, -13.95], [-1.834, 2.392, -13.235], [1.653, 1.796, -13.248], [-0.94, 7.496, -13.114], [-7.412, 13.731, -13.123], [-4.502, 8.127, -13.065], [-8.17, 8.937, -13.039], [-11.073, 12.05, -12.516], [-7.78, 11.378, -12.32], [-4.81, 5.693, -12.261], [-4.214, 10.613, -12.099], [-0.087, 3.09, -11.89], [-8.869, 15.176, -11.828], [0.404, 6.003, -11.8], [1.881, 4.091, -11.286], [-2.261, 6.425, -10.804], [-5.866, 14.104, -10.679], [-10.714, 13.819, -10.41], [-6.28, 10.388, -10.397], [-2.259, 10.41, -10.334], [-1.915, 2.48, -10.048], [-6.278, 8.318, -8.919], [-2.188, 8.307, -8.943], [2.153, 4.309, -8.862], [-2.145, 4.612, -8.872], [-6.221, 12.36, -8.806], [-10.354, 11.964, -8.828], [-4.162, 12.467, -7.351], [-8.315, 12.446, -7.371], [-0.09, 8.425, -7.441], [-4.198, 8.338, -7.388], [4.246, 4.107, -7.376], [0.007, 4.309, -7.408], [-8.34, 10.379, -5.888], [-8.361, 14.551, -5.913], [-4.194, 6.276, -5.905], [-4.166, 10.396, -5.895], [0.019, 2.12, -5.992], [0.004, 6.357, -5.916], [-6.262, 6.262, -4.428], [-6.262, 10.436, -4.428], [2.087, 6.262, -4.428], [-2.087, 6.262, -4.428], [-6.262, 14.611, -4.428], [-10.436, 14.611, -4.428], [-6.262, 8.349, -2.952], [-6.262, 12.524, -2.952], [-2.087, 4.174, -2.952], [-2.087, 8.349, -2.952], [-10.436, 12.524, -2.952], [2.087, 4.174, -2.952], [0.0, 8.349, -1.476], [-4.174, 8.349, -1.476], [4.174, 4.174, -1.476], [0.0, 4.174, -1.476], [-4.174, 12.524, -1.476], [-8.349, 12.524, -1.476], [-4.174, 6.262, 0.0], [-4.174, 10.436, 0.0], [0.0, 2.087, 0.0], [0.0, 6.262, 0.0], [-8.349, 10.436, 0.0], [-8.349, 14.611, 0.0], [2.087, 6.262, 1.476], [-2.087, 6.262, 1.476], [-6.262, 14.611, 1.476], [-10.436, 14.611, 1.476], [-2.087, 10.436, 1.476], [-6.262, 10.436, 1.476], [-2.087, 4.174, 2.952], [-2.087, 8.349, 2.952], [-10.436, 12.524, 2.952], [2.087, 4.174, 2.952], [-6.262, 8.349, 2.952], [-6.262, 12.524, 2.952], [4.174, 4.174, 4.428], [0.0, 4.174, 4.428], [-4.174, 12.524, 4.428], [-8.349, 12.524, 4.428], [0.0, 8.349, 4.428], [-4.174, 8.349, 4.428], [-0.003, 2.086, 5.931], [0.045, 6.258, 5.919], [-8.421, 10.445, 5.906], [-8.398, 14.612, 5.916], [-4.098, 6.251, 5.906], [-4.171, 10.436, 5.907], [-6.339, 14.66, 7.395], [-10.464, 14.642, 7.439], [-2.033, 10.346, 7.306], [-6.311, 10.524, 7.304], [2.108, 6.235, 7.444], [-2.013, 6.216, 7.405], [-6.246, 8.349, 8.599], [-6.373, 12.569, 8.888], [-1.976, 8.309, 8.899], [-2.014, 4.17, 8.938], [-10.515, 12.528, 8.931], [2.086, 4.172, 8.967], [-4.111, 12.436, 10.074], [-4.226, 8.434, 10.118], [-8.444, 12.488, 10.45], [-4.083, 4.204, 10.465], [-8.375, 16.595, 10.562], [0.023, 4.247, 10.562], [-4.197, 10.454, 11.604], [-7.867, 10.11, 11.893], [-4.724, 6.568, 11.924], [-0.026, 2.067, 12.561], [0.567, 6.874, 12.59], [-8.963, 13.945, 12.592], [-2.764, 7.526, 12.607], [-5.593, 13.313, 12.644], [-5.926, 10.931, 13.305], [-8.689, 16.356, 13.353], [0.257, 4.46, 13.364], [-2.518, 9.9, 13.329], [-9.346, 11.562, 13.399], [-3.272, 5.073, 13.405], [-1.789, 2.366, 14.241], [-10.791, 14.234, 14.244], [-4.522, 7.85, 14.331], [-7.998, 8.741, 14.339], [-1.117, 7.172, 14.357], [-7.279, 13.609, 14.37], [2.018, 4.027, 15.112], [-1.497, 4.674, 15.158], [-4.28, 10.27, 15.138], [-11.173, 11.752, 15.159], [-4.988, 5.346, 15.213], [-7.694, 11.07, 15.208], [-6.473, 7.172, 15.713], [-0.193, 0.952, 15.766], [0.488, 5.756, 15.782], [-5.707, 12.105, 15.8], [-9.213, 12.815, 15.814], [-3.02, 6.428, 15.825], [-8.907, 15.152, 16.686], [-9.595, 10.285, 16.702], [0.116, 3.279, 16.684], [-2.72, 8.809, 16.683], [-3.39, 3.931, 16.7], [-6.15, 9.532, 16.667], [-11.019, 13.039, 17.628], [-7.51, 12.343, 17.639], [2.195, 5.366, 17.619], [-4.802, 6.748, 17.627], [-1.294, 6.046, 17.633], [-4.037, 11.623, 17.621], [-7.131, 14.863, 18.538], [-7.82, 9.989, 18.542], [1.895, 3.027, 18.527], [-0.912, 8.575, 18.537], [-1.598, 3.71, 18.531], [-4.374, 9.283, 18.542], [-0.081, 1.944, 19.12], [-9.107, 13.779, 19.119], [0.604, 6.802, 19.128], [-6.336, 8.195, 19.137], [-2.882, 7.489, 19.127], [-5.613, 13.077, 19.128], [-8.728, 16.291, 20.023], [-9.402, 11.422, 20.032], [0.3, 4.457, 20.027], [-2.472, 10.021, 20.049], [-3.186, 5.148, 20.043], [-5.924, 10.725, 20.046], [-10.815, 14.196, 20.959], [-7.317, 13.497, 20.966], [-1.785, 2.375, 20.97], [-4.559, 7.942, 20.99], [-1.094, 7.25, 20.98], [-8.016, 8.632, 20.986], [-11.198, 11.674, 21.866], [-7.703, 10.975, 21.892], [1.998, 4.027, 21.861], [-4.953, 5.421, 21.91], [-1.483, 4.729, 21.877], [-4.236, 10.284, 21.913], [-0.202, 0.93, 22.441], [-9.22, 12.755, 22.45], [0.484, 5.81, 22.46], [-6.445, 7.202, 22.512], [-2.986, 6.514, 22.493], [-5.732, 12.062, 22.491], [-8.945, 15.112, 23.346], [-9.609, 10.236, 23.378], [0.092, 3.284, 23.357], [-2.668, 8.853, 23.429], [-3.362, 3.981, 23.386], [-6.121, 9.536, 23.421], [-11.02, 13.013, 24.26], [-7.516, 12.312, 24.311], [2.173, 5.354, 24.283], [-4.747, 6.793, 24.376], [-1.298, 6.073, 24.338], [-4.036, 11.623, 24.377]]}, "structure_relaxed_in_r2scan": {"lattice_angstrom": [[4.174, 4.174, 0.0], [-12.523, 12.523, 0.0], [-0.008, -0.124, 40.687]], "species": ["Si", "Si", "Si", "Si", "Si", "Si", "Si", "Si", "Si", "Si", "Si", "Si", "Ti", "Ti", "Ti", "Ti", "Ti", "Ti", "Ti", "Ti", "Ti", "Ti", "Ti", "Ti", "P", "P", "P", "P", "P", "P", "P", "Ti", "In", "In", "In", "In", "In", "In", "P", "P", "P", "P", "P", "P", "In", "In", "In", "In", "In", "In", "P", "P", "P", "P", "P", "P", "In", "In", "In", "In", "In", "In", "P", "P", "P", "P", "P", "P", "In", "In", "In", "In", "In", "In", "P", "P", "P", "P", "P", "P", "In", "In", "In", "In", "In", "In", "P", "P", "P", "P", "P", "P", "In", "In", "In", "In", "In", "In", "P", "P", "P", "P", "P", "P", "In", "In", "In", "In", "In", "In", "P", "P", "P", "P", "P", "P", "In", "In", "In", "In", "In", "In", "P", "P", "P", "P", "P", "P", "P", "P", "Ti", "Ti", "Ti", "Ti", "Ti", "Ti", "Ti", "Ti", "Ti", "Ti", "Ti", "Ti", "Si", "Si", "Si", "Si", "Si", "Si", "Si", "Si", "Si", "Si", "Si", "Si", "Ti", "Ti", "Ti", "Ti", "Ti", "Ti", "Ti", "Ti", "Ti", "Ti", "Ti", "Ti", "Si", "Si", "Si", "Si", "Si", "Si", "Si", "Si", "Si", "Si", "Si", "Si", "Ti", "Ti", "Ti", "Ti", "Ti", "Ti", "Ti", "Ti", "Ti", "Ti", "Ti", "Ti", "Si", "Si", "Si", "Si", "Si", "Si", "Si", "Si", "Si", "Si", "Si", "Si", "Ti", "Ti", "Ti", "Ti", "Ti", "Ti", "Ti", "Ti", "Ti", "Ti", "Ti", "Ti"], "cartesian_positions_angstrom": [[-7.157, 14.97, -15.569], [-7.808, 10.056, -15.514], [1.88, 3.144, -15.555], [-0.866, 8.741, -15.541], [-4.358, 9.385, -15.462], [-1.556, 3.84, -15.51], [-0.084, 2.026, -15.03], [0.618, 6.962, -15.014], [-9.117, 13.887, -15.005], [-5.649, 13.224, -14.889], [-2.808, 7.656, -14.894], [-6.312, 8.337, -14.705], [-9.368, 11.56, -14.167], [3.766, 3.896, -14.112], [-3.114, 5.325, -14.114], [-5.893, 10.883, -14.017], [-2.432, 10.158, -13.984], [0.332, 4.558, -13.996], [-1.853, 2.301, -13.242], [1.681, 1.764, -13.234], [-0.964, 7.474, -13.142], [-7.403, 13.695, -13.113], [-4.372, 8.01, -13.038], [-8.165, 8.87, -13.031], [-11.063, 12.044, -12.508], [-7.719, 11.25, -12.307], [-4.775, 5.628, -12.28], [-4.176, 10.527, -12.083], [-0.094, 3.057, -11.938], [-8.869, 15.18, -11.836], [0.298, 5.94, -11.813], [1.846, 4.1, -11.295], [-2.287, 6.546, -10.783], [-5.922, 14.148, -10.658], [-10.719, 13.896, -10.364], [-6.19, 10.452, -10.372], [-2.202, 10.42, -10.354], [-1.984, 2.504, -10.132], [-6.271, 8.35, -8.93], [-2.159, 8.362, -8.877], [2.124, 4.309, -8.87], [-2.161, 4.62, -8.901], [-6.216, 12.404, -8.763], [-10.387, 12.014, -8.817], [-4.139, 12.501, -7.345], [-8.335, 12.47, -7.363], [-0.06, 8.439, -7.412], [-4.197, 8.372, -7.382], [4.203, 4.121, -7.375], [-0.022, 4.312, -7.428], [-8.341, 10.403, -5.874], [-8.362, 14.57, -5.899], [-4.191, 6.304, -5.891], [-4.169, 10.426, -5.883], [0.009, 2.13, -5.98], [0.001, 6.35, -5.909], [-6.262, 6.262, -4.428], [-6.262, 10.436, -4.428], [2.087, 6.262, -4.428], [-2.087, 6.262, -4.428], [-6.262, 14.611, -4.428], [-10.436, 14.611, -4.428], [-6.262, 8.349, -2.952], [-6.262, 12.524, -2.952], [-2.087, 4.174, -2.952], [-2.087, 8.349, -2.952], [-10.436, 12.524, -2.952], [2.087, 4.174, -2.952], [0.0, 8.349, -1.476], [-4.174, 8.349, -1.476], [4.174, 4.174, -1.476], [0.0, 4.174, -1.476], [-4.174, 12.524, -1.476], [-8.349, 12.524, -1.476], [-4.174, 6.262, 0.0], [-4.174, 10.436, 0.0], [0.0, 2.087, 0.0], [0.0, 6.262, 0.0], [-8.349, 10.436, 0.0], [-8.349, 14.611, 0.0], [2.087, 6.262, 1.476], [-2.087, 6.262, 1.476], [-6.262, 14.611, 1.476], [-10.436, 14.611, 1.476], [-2.087, 10.436, 1.476], [-6.262, 10.436, 1.476], [-2.087, 4.174, 2.952], [-2.087, 8.349, 2.952], [-10.436, 12.524, 2.952], [2.087, 4.174, 2.952], [-6.262, 8.349, 2.952], [-6.262, 12.524, 2.952], [4.174, 4.174, 4.428], [0.0, 4.174, 4.428], [-4.174, 12.524, 4.428], [-8.349, 12.524, 4.428], [0.0, 8.349, 4.428], [-4.174, 8.349, 4.428], [-0.002, 2.086, 5.938], [0.034, 6.257, 5.909], [-8.425, 10.446, 5.901], [-8.386, 14.614, 5.909], [-4.098, 6.249, 5.897], [-4.176, 10.436, 5.888], [-6.334, 14.671, 7.419], [-10.446, 14.642, 7.453], [-2.038, 10.326, 7.294], [-6.312, 10.532, 7.302], [2.093, 6.226, 7.454], [-2.018, 6.195, 7.419], [-6.247, 8.339, 8.569], [-6.351, 12.563, 8.899], [-2.004, 8.302, 8.897], [-2.051, 4.154, 8.963], [-10.475, 12.537, 8.964], [2.089, 4.171, 8.981], [-4.078, 12.413, 10.073], [-4.257, 8.443, 10.114], [-8.394, 12.475, 10.497], [-4.136, 4.213, 10.495], [-8.35, 16.622, 10.57], [0.005, 4.215, 10.564], [-4.207, 10.447, 11.608], [-7.868, 10.043, 11.934], [-4.702, 6.607, 11.959], [-0.007, 2.067, 12.5], [0.609, 6.919, 12.615], [-8.985, 13.896, 12.615], [-2.69, 7.56, 12.63], [-5.641, 13.272, 12.67], [-5.947, 10.928, 13.324], [-8.72, 16.315, 13.329], [0.289, 4.518, 13.333], [-2.497, 9.908, 13.32], [-9.367, 11.538, 13.423], [-3.254, 5.108, 13.417], [-1.737, 2.375, 14.276], [-10.808, 14.227, 14.277], [-4.477, 7.873, 14.379], [-8.03, 8.755, 14.388], [-1.074, 7.207, 14.419], [-7.289, 13.595, 14.428], [2.018, 4.03, 15.117], [-1.472, 4.703, 15.166], [-4.268, 10.296, 15.141], [-11.196, 11.745, 15.169], [-4.974, 5.386, 15.229], [-7.7, 11.076, 15.232], [-6.463, 7.191, 15.734], [-0.2, 0.941, 15.796], [0.517, 5.77, 15.802], [-5.717, 12.086, 15.849], [-9.238, 12.794, 15.844], [-2.993, 6.438, 15.854], [-8.921, 15.129, 16.678], [-9.617, 10.27, 16.691], [0.121, 3.275, 16.67], [-2.719, 8.825, 16.663], [-3.376, 3.945, 16.692], [-6.153, 9.536, 16.656], [-11.029, 13.028, 17.668], [-7.519, 12.337, 17.678], [2.196, 5.364, 17.657], [-4.796, 6.745, 17.66], [-1.282, 6.045, 17.666], [-4.034, 11.615, 17.658], [-7.135, 14.853, 18.536], [-7.822, 9.981, 18.531], [1.897, 3.019, 18.521], [-0.908, 8.572, 18.522], [-1.588, 3.705, 18.524], [-4.372, 9.279, 18.528], [-0.071, 1.95, 19.119], [-9.104, 13.78, 19.119], [0.616, 6.817, 19.122], [-6.329, 8.206, 19.132], [-2.873, 7.501, 19.117], [-5.61, 13.081, 19.126], [-8.72, 16.302, 19.978], [-9.396, 11.43, 19.99], [0.316, 4.472, 19.976], [-2.462, 10.032, 19.998], [-3.174, 5.16, 19.988], [-5.921, 10.736, 20.0], [-10.804, 14.205, 20.964], [-7.308, 13.507, 20.974], [-1.77, 2.383, 20.964], [-4.552, 7.954, 20.986], [-1.084, 7.258, 20.968], [-8.009, 8.645, 20.99], [-11.193, 11.68, 21.826], [-7.699, 10.984, 21.851], [2.005, 4.035, 21.819], [-4.948, 5.425, 21.859], [-1.476, 4.736, 21.827], [-4.233, 10.296, 21.864], [-0.2, 0.925, 22.404], [-9.219, 12.748, 22.417], [0.486, 5.804, 22.416], [-6.448, 7.198, 22.476], [-2.987, 6.507, 22.437], [-5.732, 12.055, 22.463], [-8.945, 15.102, 23.267], [-9.613, 10.231, 23.302], [0.096, 3.272, 23.272], [-2.676, 8.852, 23.334], [-3.357, 3.971, 23.301], [-6.128, 9.534, 23.338], [-11.02, 13.008, 24.223], [-7.522, 12.298, 24.281], [2.169, 5.362, 24.243], [-4.756, 6.781, 24.332], [-1.31, 6.07, 24.277], [-4.037, 11.613, 24.355]]}}, {"contact_face": "(100)", "contact_strains_percent": [1.7, -5.5], "area_angstrom2": 104.6, "formula": "In49P55Si48Ti60", "electron_barrier_eV": 0.49, "hole_barrier_eV": 0.85, "interface_energy_J_per_m2": 0.62, "rough_electron_barriers_at_the_semiconductors_upper_and_lower_faces_from_the_field_in_its_middle_eV": [0.43, 0.54], "k_mesh": [4, 2, 1], "largest_force_eV_per_angstrom": 0.072, "relaxation_settled": true, "thickest_mixed_layer_angstrom": 0.0, "contact_atoms": 108, "contact_atoms_over_3.6_angstrom_from_the_semiconductors": 71, "structure_from_the_learned_potential": {"lattice_angstrom": [[8.349, 0.0, 0.0], [0.0, 12.523, 0.0], [-4.12, 0.038, 40.49]], "species": ["Si", "Si", "Si", "Si", "Si", "Si", "Si", "Si", "Si", "Si", "Si", "Si", "Ti", "Ti", "Ti", "Ti", "Ti", "Ti", "Ti", "Ti", "Ti", "Ti", "Ti", "Ti", "P", "P", "P", "P", "P", "P", "In", "In", "In", "In", "In", "In", "In", "P", "P", "P", "P", "P", "P", "In", "In", "In", "In", "In", "In", "P", "P", "P", "P", "P", "P", "In", "In", "In", "In", "In", "In", "P", "P", "P", "P", "P", "P", "In", "In", "In", "In", "In", "In", "P", "P", "P", "P", "P", "P", "In", "In", "In", "In", "In", "In", "P", "P", "P", "P", "P", "P", "In", "In", "In", "In", "In", "In", "P", "P", "P", "P", "P", "P", "In", "In", "In", "In", "In", "In", "P", "P", "P", "P", "P", "P", "In", "In", "In", "In", "In", "In", "P", "P", "P", "P", "P", "P", "P", "Ti", "Ti", "Ti", "Ti", "Ti", "Ti", "Ti", "Ti", "Ti", "Ti", "Ti", "Ti", "Si", "Si", "Si", "Si", "Si", "Si", "Si", "Si", "Si", "Si", "Si", "Si", "Ti", "Ti", "Ti", "Ti", "Ti", "Ti", "Ti", "Ti", "Ti", "Ti", "Ti", "Ti", "Si", "Si", "Si", "Si", "Si", "Si", "Si", "Si", "Si", "Si", "Si", "Si", "Ti", "Ti", "Ti", "Ti", "Ti", "Ti", "Ti", "Ti", "Ti", "Ti", "Ti", "Ti", "Si", "Si", "Si", "Si", "Si", "Si", "Si", "Si", "Si", "Si", "Si", "Si", "Ti", "Ti", "Ti", "Ti", "Ti", "Ti", "Ti", "Ti", "Ti", "Ti", "Ti", "Ti"], "cartesian_positions_angstrom": [[6.982, 2.134, -15.621], [6.973, 8.393, -15.614], [4.196, 10.486, -15.612], [1.432, 0.054, -15.6], [4.197, 4.212, -15.592], [1.42, 6.303, -15.592], [1.972, 10.33, -14.946], [7.561, 12.422, -14.941], [4.767, 1.986, -14.936], [7.545, 6.157, -14.938], [4.746, 8.257, -14.935], [1.986, 4.09, -14.827], [6.257, 10.415, -14.15], [0.668, 2.083, -14.134], [3.496, 6.21, -14.13], [3.495, 12.497, -14.124], [0.666, 8.316, -14.127], [6.262, 4.141, -14.124], [6.218, 7.289, -13.162], [6.278, 1.059, -13.158], [0.698, 11.454, -13.109], [3.437, 9.423, -13.107], [3.564, 3.08, -13.042], [0.579, 5.284, -13.031], [2.056, 1.046, -12.491], [2.135, 7.308, -12.484], [4.896, 11.533, -12.413], [7.633, 9.338, -12.413], [4.884, 5.233, -12.39], [7.667, 3.119, -12.382], [7.288, 11.82, -10.992], [5.201, 9.036, -10.993], [2.079, 10.429, -10.658], [6.736, 6.06, -10.474], [5.791, 2.277, -10.47], [1.474, 6.319, -10.196], [2.7, 2.022, -10.197], [2.094, 4.171, -8.918], [2.23, 12.416, -8.886], [1.94, 8.452, -8.88], [6.265, 4.171, -8.855], [6.168, 8.144, -8.846], [6.358, 0.195, -8.836], [4.261, 12.424, -7.363], [4.172, 4.199, -7.386], [4.064, 8.263, -7.418], [0.109, 12.609, -7.416], [0.01, 4.149, -7.387], [-0.093, 8.446, -7.362], [4.187, 2.059, -5.935], [4.152, 6.238, -5.877], [4.183, 10.348, -5.905], [0.025, 2.11, -5.876], [-0.012, 6.287, -5.935], [-0.007, 10.521, -5.905], [6.262, 10.436, -4.428], [6.262, 2.087, -4.428], [6.262, 6.262, -4.428], [2.087, 10.436, -4.428], [2.087, 2.087, -4.428], [2.087, 6.262, -4.428], [6.262, 0.0, -2.952], [6.262, 4.174, -2.952], [6.262, 8.349, -2.952], [2.087, 0.0, -2.952], [2.087, 4.174, -2.952], [2.087, 8.349, -2.952], [0.0, 8.349, -1.476], [0.0, 12.524, -1.476], [0.0, 4.174, -1.476], [4.174, 8.349, -1.476], [4.174, 12.524, -1.476], [4.174, 4.174, -1.476], [0.0, 10.436, 0.0], [0.0, 2.087, 0.0], [0.0, 6.262, 0.0], [4.174, 10.436, 0.0], [4.174, 2.087, 0.0], [4.174, 6.262, 0.0], [2.087, 6.262, 1.476], [2.087, 10.436, 1.476], [2.087, 2.087, 1.476], [6.262, 6.262, 1.476], [6.262, 10.436, 1.476], [6.262, 2.087, 1.476], [2.087, 8.349, 2.952], [2.087, 0.0, 2.952], [2.087, 4.174, 2.952], [6.262, 8.349, 2.952], [6.262, 0.0, 2.952], [6.262, 4.174, 2.952], [4.174, 4.174, 4.428], [4.174, 8.349, 4.428], [4.174, 12.524, 4.428], [0.0, 4.174, 4.428], [0.0, 8.349, 4.428], [0.0, 0.0, 4.428], [4.158, 6.248, 5.861], [4.193, 10.442, 5.941], [4.172, 2.1, 5.889], [-0.024, 6.244, 5.901], [0.015, 10.45, 5.947], [0.0, 2.088, 5.91], [6.248, 2.12, 7.372], [6.208, 6.207, 7.343], [6.281, 10.507, 7.45], [2.096, 2.107, 7.379], [2.094, 6.164, 7.326], [2.105, 10.508, 7.444], [2.008, 8.273, 8.744], [6.182, 8.308, 8.81], [6.192, 4.172, 8.898], [6.228, 0.099, 8.927], [2.315, 0.094, 8.936], [2.057, 4.156, 8.93], [0.117, 0.395, 10.108], [8.272, 7.691, 10.109], [4.042, 8.159, 10.205], [8.286, 4.661, 10.389], [4.131, 3.704, 10.488], [4.304, 0.369, 10.752], [0.087, 10.688, 11.503], [3.703, 10.404, 11.598], [6.386, 10.395, 12.157], [0.754, 2.053, 12.184], [3.572, 6.354, 12.212], [6.35, 4.215, 12.339], [0.72, 8.21, 12.451], [2.152, 4.207, 12.89], [4.933, 2.331, 12.937], [7.714, 6.216, 12.949], [4.82, 8.475, 13.008], [7.756, -0.002, 13.038], [1.942, 10.255, 13.105], [4.896, 11.471, 13.788], [7.729, 3.108, 13.975], [2.119, 1.063, 13.975], [4.924, 5.276, 13.977], [7.672, 9.425, 14.022], [2.177, 7.252, 14.038], [6.169, 0.98, 14.718], [6.217, 7.263, 14.758], [0.662, 5.127, 14.77], [3.415, 3.086, 14.765], [3.391, 9.285, 14.892], [0.636, 11.434, 14.909], [2.9, 11.577, 15.375], [5.652, 3.225, 15.431], [5.62, 9.513, 15.437], [0.066, 1.138, 15.459], [0.079, 7.361, 15.464], [2.879, 5.29, 15.468], [1.376, 9.405, 16.36], [1.402, 3.144, 16.318], [6.92, 11.523, 16.322], [4.201, 7.319, 16.342], [6.97, 5.249, 16.328], [4.171, 1.085, 16.295], [4.16, 10.472, 17.305], [4.187, 4.192, 17.304], [1.404, 0.021, 17.294], [6.951, 8.38, 17.293], [1.398, 6.275, 17.311], [6.95, 2.114, 17.3], [2.872, 8.438, 18.194], [2.874, 2.186, 18.183], [0.073, 10.542, 18.189], [5.665, 6.358, 18.193], [0.093, 4.267, 18.183], [5.643, 0.108, 18.18], [3.417, 12.457, 18.798], [3.427, 6.184, 18.799], [0.637, 2.012, 18.79], [6.193, 10.369, 18.793], [0.632, 8.277, 18.796], [6.21, 4.102, 18.798], [2.109, 10.434, 19.677], [2.116, 4.168, 19.687], [7.674, 12.525, 19.68], [4.898, 8.345, 19.685], [7.685, 6.256, 19.688], [4.897, 2.088, 19.684], [4.894, 11.48, 20.655], [4.899, 5.213, 20.66], [2.11, 1.043, 20.655], [7.675, 9.39, 20.656], [2.113, 7.298, 20.658], [7.683, 3.127, 20.657], [3.419, 9.32, 21.542], [3.424, 3.058, 21.55], [0.636, 11.41, 21.541], [6.205, 7.23, 21.547], [0.639, 5.145, 21.55], [6.205, 0.974, 21.544], [2.87, 11.577, 22.149], [2.874, 5.311, 22.162], [0.086, 1.142, 22.159], [5.651, 9.488, 22.153], [0.088, 7.401, 22.156], [5.658, 3.231, 22.157], [1.388, 9.418, 23.028], [1.387, 3.156, 23.034], [6.955, 11.505, 23.031], [4.178, 7.326, 23.037], [6.958, 5.238, 23.049], [4.18, 1.064, 23.034], [4.179, 10.466, 24.01], [4.198, 4.2, 24.023], [1.403, 0.027, 24.01], [6.958, 8.373, 24.013], [1.395, 6.285, 24.015], [6.961, 2.129, 24.02]]}, "structure_relaxed_in_r2scan": {"lattice_angstrom": [[8.349, 0.0, 0.0], [0.0, 12.523, 0.0], [-4.126, 0.036, 40.463]], "species": ["Si", "Si", "Si", "Si", "Si", "Si", "Si", "Si", "Si", "Si", "Si", "Si", "Ti", "Ti", "Ti", "Ti", "Ti", "Ti", "Ti", "Ti", "Ti", "Ti", "Ti", "Ti", "P", "P", "P", "P", "P", "P", "In", "In", "In", "In", "In", "In", "In", "P", "P", "P", "P", "P", "P", "In", "In", "In", "In", "In", "In", "P", "P", "P", "P", "P", "P", "In", "In", "In", "In", "In", "In", "P", "P", "P", "P", "P", "P", "In", "In", "In", "In", "In", "In", "P", "P", "P", "P", "P", "P", "In", "In", "In", "In", "In", "In", "P", "P", "P", "P", "P", "P", "In", "In", "In", "In", "In", "In", "P", "P", "P", "P", "P", "P", "In", "In", "In", "In", "In", "In", "P", "P", "P", "P", "P", "P", "In", "In", "In", "In", "In", "In", "P", "P", "P", "P", "P", "P", "P", "Ti", "Ti", "Ti", "Ti", "Ti", "Ti", "Ti", "Ti", "Ti", "Ti", "Ti", "Ti", "Si", "Si", "Si", "Si", "Si", "Si", "Si", "Si", "Si", "Si", "Si", "Si", "Ti", "Ti", "Ti", "Ti", "Ti", "Ti", "Ti", "Ti", "Ti", "Ti", "Ti", "Ti", "Si", "Si", "Si", "Si", "Si", "Si", "Si", "Si", "Si", "Si", "Si", "Si", "Ti", "Ti", "Ti", "Ti", "Ti", "Ti", "Ti", "Ti", "Ti", "Ti", "Ti", "Ti", "Si", "Si", "Si", "Si", "Si", "Si", "Si", "Si", "Si", "Si", "Si", "Si", "Ti", "Ti", "Ti", "Ti", "Ti", "Ti", "Ti", "Ti", "Ti", "Ti", "Ti", "Ti"], "cartesian_positions_angstrom": [[6.986, 2.132, -15.635], [6.968, 8.402, -15.63], [4.194, 10.477, -15.619], [1.432, 0.056, -15.612], [4.196, 4.214, -15.602], [1.416, 6.298, -15.603], [1.974, 10.332, -14.946], [7.564, 12.419, -14.95], [4.773, 1.983, -14.951], [7.54, 6.165, -14.957], [4.748, 8.257, -14.943], [1.988, 4.086, -14.837], [6.265, 10.41, -14.141], [0.67, 2.075, -14.135], [3.51, 6.215, -14.135], [3.512, 12.497, -14.136], [0.661, 8.32, -14.139], [6.274, 4.14, -14.145], [6.22, 7.288, -13.167], [6.275, 1.068, -13.161], [0.7, 11.468, -13.112], [3.43, 9.424, -13.115], [3.585, 3.095, -13.054], [0.559, 5.283, -13.05], [2.068, 1.047, -12.478], [2.118, 7.288, -12.475], [4.879, 11.538, -12.38], [7.654, 9.33, -12.38], [4.892, 5.223, -12.378], [7.67, 3.12, -12.368], [7.289, 11.825, -11.002], [5.212, 9.052, -11.016], [2.082, 10.434, -10.657], [6.722, 6.08, -10.461], [5.81, 2.266, -10.46], [1.424, 6.349, -10.193], [2.753, 2.004, -10.201], [2.089, 4.175, -8.957], [2.234, 12.418, -8.873], [1.938, 8.457, -8.866], [6.264, 4.174, -8.845], [6.155, 8.19, -8.848], [6.365, 0.163, -8.832], [4.267, 12.43, -7.352], [4.162, 4.209, -7.404], [4.064, 8.268, -7.412], [0.112, 12.604, -7.41], [0.016, 4.139, -7.404], [-0.099, 8.442, -7.354], [4.182, 2.073, -5.938], [4.152, 6.239, -5.879], [4.18, 10.353, -5.896], [0.024, 2.11, -5.878], [-0.009, 6.277, -5.939], [-0.006, 10.518, -5.896], [6.262, 10.436, -4.428], [6.262, 2.087, -4.428], [6.262, 6.262, -4.428], [2.087, 10.436, -4.428], [2.087, 2.087, -4.428], [2.087, 6.262, -4.428], [6.262, 0.0, -2.952], [6.262, 4.174, -2.952], [6.262, 8.349, -2.952], [2.087, 0.0, -2.952], [2.087, 4.174, -2.952], [2.087, 8.349, -2.952], [0.0, 8.349, -1.476], [0.0, 12.524, -1.476], [0.0, 4.174, -1.476], [4.174, 8.349, -1.476], [4.174, 12.524, -1.476], [4.174, 4.174, -1.476], [0.0, 10.436, 0.0], [0.0, 2.087, 0.0], [0.0, 6.262, 0.0], [4.174, 10.436, 0.0], [4.174, 2.087, 0.0], [4.174, 6.262, 0.0], [2.087, 6.262, 1.476], [2.087, 10.436, 1.476], [2.087, 2.087, 1.476], [6.262, 6.262, 1.476], [6.262, 10.436, 1.476], [6.262, 2.087, 1.476], [2.087, 8.349, 2.952], [2.087, 0.0, 2.952], [2.087, 4.174, 2.952], [6.262, 8.349, 2.952], [6.262, 0.0, 2.952], [6.262, 4.174, 2.952], [4.174, 4.174, 4.428], [4.174, 8.349, 4.428], [4.174, 12.524, 4.428], [0.0, 4.174, 4.428], [0.0, 8.349, 4.428], [0.0, 0.0, 4.428], [4.152, 6.252, 5.857], [4.2, 10.442, 5.946], [4.174, 2.099, 5.888], [-0.029, 6.251, 5.896], [0.014, 10.452, 5.949], [0.002, 2.085, 5.914], [6.248, 2.13, 7.38], [6.203, 6.198, 7.337], [6.287, 10.511, 7.463], [2.102, 2.111, 7.382], [2.089, 6.161, 7.321], [2.109, 10.526, 7.438], [2.011, 8.286, 8.728], [6.181, 8.295, 8.824], [6.165, 4.186, 8.897], [6.242, 0.105, 8.944], [2.338, 0.095, 8.944], [2.042, 4.162, 8.911], [0.14, 0.409, 10.12], [8.296, 7.696, 10.094], [4.029, 8.155, 10.212], [8.273, 4.644, 10.387], [4.097, 3.78, 10.51], [4.324, 0.386, 10.775], [0.16, 10.704, 11.485], [3.748, 10.389, 11.636], [6.403, 10.386, 12.118], [0.793, 2.061, 12.191], [3.586, 6.331, 12.173], [6.357, 4.193, 12.342], [0.714, 8.209, 12.447], [2.167, 4.199, 12.911], [4.912, 2.36, 12.934], [7.694, 6.226, 12.989], [4.824, 8.459, 13.026], [7.795, -0.014, 13.043], [1.933, 10.265, 13.125], [4.929, 11.44, 13.823], [7.734, 3.121, 14.018], [2.103, 1.079, 14.041], [4.93, 5.255, 14.012], [7.651, 9.417, 14.041], [2.195, 7.239, 14.033], [6.17, 0.994, 14.717], [6.206, 7.256, 14.787], [0.665, 5.131, 14.787], [3.419, 3.08, 14.795], [3.392, 9.275, 14.905], [0.639, 11.431, 14.946], [2.904, 11.569, 15.402], [5.646, 3.214, 15.468], [5.615, 9.503, 15.466], [0.053, 1.131, 15.482], [0.075, 7.358, 15.482], [2.876, 5.282, 15.494], [1.375, 9.399, 16.359], [1.394, 3.14, 16.317], [6.902, 11.521, 16.321], [4.188, 7.309, 16.365], [6.964, 5.237, 16.343], [4.168, 1.078, 16.303], [4.152, 10.462, 17.336], [4.19, 4.192, 17.336], [1.407, 0.023, 17.312], [6.949, 8.38, 17.32], [1.398, 6.28, 17.337], [6.95, 2.109, 17.332], [2.864, 8.435, 18.206], [2.871, 2.184, 18.188], [0.072, 10.541, 18.189], [5.662, 6.353, 18.203], [0.092, 4.263, 18.187], [5.636, 0.104, 18.19], [3.418, 12.454, 18.8], [3.431, 6.182, 18.808], [0.642, 2.007, 18.792], [6.2, 10.37, 18.797], [0.634, 8.277, 18.799], [6.217, 4.099, 18.804], [2.113, 10.435, 19.663], [2.12, 4.172, 19.671], [7.677, 12.525, 19.662], [4.904, 8.348, 19.669], [7.692, 6.257, 19.672], [4.9, 2.093, 19.67], [4.9, 11.48, 20.658], [4.903, 5.214, 20.663], [2.116, 1.046, 20.657], [7.681, 9.394, 20.656], [2.116, 7.301, 20.662], [7.69, 3.129, 20.659], [3.422, 9.32, 21.521], [3.424, 3.058, 21.53], [0.638, 11.411, 21.518], [6.208, 7.23, 21.526], [0.642, 5.144, 21.531], [6.208, 0.972, 21.523], [2.866, 11.578, 22.127], [2.871, 5.309, 22.141], [0.084, 1.139, 22.135], [5.648, 9.486, 22.132], [0.081, 7.399, 22.134], [5.654, 3.226, 22.135], [1.385, 9.419, 22.984], [1.384, 3.156, 22.995], [6.954, 11.501, 22.992], [4.175, 7.329, 22.993], [6.954, 5.237, 23.007], [4.18, 1.066, 22.991], [4.171, 10.465, 23.98], [4.188, 4.195, 23.998], [1.391, 0.014, 23.985], [6.946, 8.364, 23.991], [1.386, 6.282, 23.986], [6.956, 2.128, 23.992]]}}], "notes_on_the_results": {"notes": ["in cells 1 and 2 the two interfaces together are rich in the semiconductor's anions, as the search could choose among a face's endings and add atoms; a real contact with fewer to draw on could have another barrier", "at electron barriers under 0.09 eV the Fermi level is inside r²SCAN's own conduction band, whose electrons may hold the barrier up", "the search could add or remove atoms at the chemical potentials given, as if from a reservoir, and the interface energy includes what that gained; had the two crystals been their only source, with pure elements left over, the same cells would give 1.54 J/m², or less if those elements reacted in turn"]}, "run_times": ["structure search with the learned potential PET-MAD, 3 runs (161 to 214 atoms): 746 to 1,101 s each on 16 vCPUs (AMD EPYC, Intel Xeon).", "r²SCAN relaxation in our DFT code, 2 runs (212 to 214 atoms): 248 to 813 s each on 16 vCPUs (AMD EPYC, Intel Xeon).", "r²SCAN single point in our DFT code (214 atoms): 625 s on 60 vCPUs (AMD EPYC).", "r²SCAN single point in our DFT code (212 atoms): 173 s on 60 vCPUs (Intel Xeon)."]}